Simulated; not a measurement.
{"formula": "Ba3MgNb2O9", "space_group": "P-3m1", "property": "doping limits", "method": {"name": "r²SCAN supercells of the charged native defects, at one k-point, relaxed in VASP, given their energies by single points in our DFT code, corrected for their size, and set against HSE06's band edges", "program": "VASP 6.6.1 for the supercells' structures, with our DFT code for their energies, our DFT code for the band edges and the permittivity, and pydefect 0.10.1 for the correction", "known_error": "Where two crystals' limits differed by 0.75 eV or more, the one with the lower value had reached the higher measured carrier density in 26 of 26 p-type pairs, mostly against three oxides, and 36 of 47 n-type ones, and in wide gaps the limits can be too hopeful by 0.7 eV or more. Those tests had VASP's energies for the supercells, and not our DFT code's. The cells weren't relaxed again in our DFT code, which would usually change the energies only slightly."}, "notes": ["The limits are from vacancies of Ba, Mg, Nb and O; interstitial Ba, Mg, Nb and O; the antisites O on Ba, O on Mg, O on Nb, Ba on O, Mg on O, Nb on O, Nb on Ba, Nb on Mg and Mg on Nb. Net charges are in brackets, with any spin. With its electrons paired, each is taken at its usual charges, or, if it has none, at growing charges of both signs, up to one that is too great for it, and beyond 4 only as far as its ions' full charges lead. Unpaired electrons are tried where one of those states has a level for them. A listed state needn't be the defect's stable one anywhere in the gap, and at a high charge may include carriers that the host traps beside it. The supercell has 90 atoms, and its images lie 10.0 Å apart. There, at one mean-value k-point, away from Γ, VASP relaxed 117 defect structures with PBEsol, and then, with r²SCAN, each defect's best at each charge that it held. A relaxation stops, often at its first step in the second functional, once it is predicted to gain under 4 meV more in the first or 8 meV in the second, and that gain is counted. One that runs out of steps may have up to 50 meV left. The size correction (after Kumagai and Oba) uses a static permittivity of 27 to 45 by axis.", "A limit is the Fermi level at which the first of these native defects costs nothing, and says nothing of whether a dopant dissolves or is shallow.", "Aligned by the mean electrostatic potential, HSE06's valence-band top lies 0.74 eV below r²SCAN's, and its conduction-band bottom 0.30 eV above r²SCAN's, whose gap is 3.24 eV with the supercell's settings. HSE06 can make a gap this wide too narrow, and both limits too hopeful. In our tests the limits were up to 0.7 eV too hopeful in main-group oxides and nitrides, and the gaps fell shortest in salts, while those of titanates and a tantalate were about right. The chemical potentials are bounded by the crystal's competing phases, calculated in our DFT code with r²SCAN at 0 K, and by O₂ at 1000 K and 1 bar, with free energies from CODATA and the NIST-JANAF tables. Any lower form of its own formula is ignored.", "The remaining notes are on the crystal's structure and ground state.", "In a wide-gap oxide of Ti, V, Nb, Ta, Mo or W, the gap in r²SCAN is typically 0 to 15% below the measured edge of absorption, by our tests."], "structure": {"cell": {"a": 5.785, "c": 7.1}, "sites": [["Ba", "1a", 0, 0, 0], ["Ba", "2d", "1/3", "2/3", 0.3331], ["Mg", "1b", 0, 0, 0.5], ["Nb", "2d", "1/3", "2/3", 0.8212], ["O", "3e", 0.5, 0, 0], ["O", "6i", 0.1718, 0.8282, 0.6745]], "relaxed_in": "r²SCAN", "starting_structure": "a measured one from the Crystallography Open Database"}, "values": {"host_band_gap_eV": 4.27, "p_type_limit_above_valence_band_eV": 1.49, "n_type_limit_below_conduction_band_eV": -0.32, "growth_for_these_limits": "the best for each doping"}, "ground_state": {"method": "r²SCAN", "program": "our DFT code", "energy_above_hull_meV_per_atom": 0, "magnetic_order": "none"}, "notes_on_the_results": {"notes": ["The formation energies and limits are from single points in our DFT code with r²SCAN, at the same k-point, on the structures that VASP relaxed in that functional. The elements' energies are our DFT code's too, as the chemical potentials are. The structures, the spins and the orbitals that decide which states count are VASP's. So are r²SCAN's own gap and band edges above.", "p-type limit: 1.49 eV, counted from the valence-band top into the gap. With the Fermi level there, Nb on Mg (3+) costs nothing. This is in the growth that favours p-type doping most, with chemical potentials, counted from the elements at 0 K, of −4.42 eV for Ba, −4.85 eV for Mg, −10.11 eV for Nb and −1.10 eV for O, in equilibrium with O₂ gas at 1000 K and 1 bar, solid MgO from the Materials Project and solid BaO from the Materials Project.", "In that growth, with the Fermi level at the valence-band top, the formation energies, in the order in which the donors would pin it, are −4.46 eV for Nb on Mg (3+), −2.31 eV for the O vacancy (2+), −0.62 eV for Nb on Mg (2+, spin 1/2), −1.05 eV for Mg on O (4+), an uncertain amount for Nb on O (7+), 0.16 eV for Ba on O (4+), an uncertain amount for Nb on O (6+, spin 1/2), 1.25 eV for Nb on Ba (3+), 3.09 eV for interstitial Nb (4+, spin 1/2), 4.58 eV for Nb on O (5+), 2.89 eV for Mg on O (3+, spin 1/2), 3.59 eV for O on Mg (2+), 7.39 eV for Nb on O (4+, spin 1/2), 5.99 eV for Ba on O (3+, spin 1/2), 4.19 eV for Nb on Ba (2+, spin 1/2), 5.84 eV for Mg on O (2+), 10.47 eV for Nb on O (3+), 4.17 eV for O on Mg (+, spin 1/2), 9.41 eV for Ba on O (2+), 13.70 eV for Nb on O (2+, spin 1/2) and 17.71 eV for Nb on O (+). The energy of interstitial Ba (2+) isn't given, since its structure may not be the lowest. The energy of interstitial Nb (5+) isn't given, since its structure may not be the lowest. The energy of interstitial Mg (2+) isn't given, since its structure may not be the lowest. Where an amount is called uncertain, the potentials at the distant atoms, on which its correction for the supercell's size is aligned, disagree among themselves. Nb on Mg (3+) has 6 O at 2.01 Å, where Mg had 6 O at 2.12 Å.", "n-type limit: −0.32 eV, counted from the conduction-band bottom into the gap, and so inside the band. Only with the Fermi level there would Mg on Nb (3−) cost nothing. In a gap this wide, the error in that edge leaves it open whether n-type doping is hindered. This is in the growth that favours n-type doping most, with chemical potentials, counted from the elements at 0 K, of −0.68 eV for Ba, −1.49 eV for Mg, 0.00 eV for Nb and −4.97 eV for O, in equilibrium with elemental Nb, solid BaNbO₃ from the Materials Project and solid Ba₃Nb₂O₇ from OQMD.", "In that growth, with the Fermi level at the conduction-band bottom, the formation energies, in the order in which the acceptors would pin it, are 0.95 eV for Mg on Nb (3−), 1.06 eV for the Mg vacancy (2−), 3.86 eV for the Nb vacancy (5−), 2.04 eV for the Ba vacancy (2−), 4.37 eV for O on Ba (4−), 6.04 eV for the Nb vacancy (4−, spin 1/2), 3.53 eV for Mg on Nb (2−, spin 1/2), 9.95 eV for O on Nb (5−), 8.18 eV for O on Mg (4−), 6.59 eV for O on Mg (3−, spin 1/2), 11.51 eV for O on Nb (4−, spin 1/2), 8.98 eV for Nb on O (3−), 7.38 eV for O on Mg (2−), 8.31 eV for O on Ba (2−), 13.18 eV for O on Nb (3−), 8.92 eV for Nb on O (2−, spin 1/2), 5.31 eV for interstitial O (−, spin 1/2), 7.17 eV for Nb on O (−), 14.78 eV for O on Nb (2−, spin 1/2), 10.42 eV for O on Mg (−, spin 1/2), 11.31 eV for O on Ba (−, spin 1/2) and 17.43 eV for O on Nb (−). The energy of interstitial O (2−) isn't given, since its structure may not be the lowest. Where a defect costs more at a greater charge, by these energies it never takes that charge with the Fermi level in the gap. Mg on Nb (3−) has 6 O at 2.05 to 2.18 Å, where Nb had 6 O at 1.92 to 2.10 Å.", "O on Ba (2+), O on Ba (+), O on Mg (4+), O on Mg (3+) and O on Nb (+) are left out, since each doesn't hold that charge here, and takes electrons from the valence band or from distant atoms. O on Nb (7−), O on Nb (6−), Ba on O (2−), Ba on O (−), Mg on O (2−) and Mg on O (−) are left out, since each doesn't hold that charge here, and gives electrons to the conduction band or to distant atoms. Whether a defect holds a charge was tested only in PBEsol or r²SCAN, so a state that is left out might be held with the Fermi level between r²SCAN's band edge and HSE06's. The n-type limit lies beyond r²SCAN's own band edge, so such a state could pin the Fermi level sooner. One of the runs for each of O on Ba (4−) and O on Mg (4−) gave no usable energy, so a cheaper form may have been missed. A hole or an electron in a wide orbital that is made of a band's own states is taken to move with that band's edge from r²SCAN to HSE06. The formation energies above include that change, which is 0.30 eV for Ba on O (3+, spin 1/2) and 0.30 eV for Mg on O (3+, spin 1/2)."]}, "run_times": {"this_property": ["Our DFT code, r²SCAN single point, 49 runs: from 8 s (15 atoms, 4×4×4 k-mesh) to 4.3 min (90 atoms, 1 k-point, spin-polarised, charged cell) on 4 vCPUs, summing to 75 min.", "Our DFT code, HSE06 single point with band energies (15 atoms, 36 k-points, bands at 2 k-points): 39 s on 16 vCPUs (AMD EPYC).", "Our DFT code, r²SCAN single point with band energies (15 atoms, 100 k-points, bands at 4 k-points): 9 s on 4 vCPUs (AMD EPYC).", "Our DFT code, r²SCAN DFPT Γ-point phonons, permittivity and Born charges with their ground state (15 atoms, 4×4×4 k-mesh, further k-points of its own for the field's response): 44 s on 16 vCPUs (Intel Xeon).", "pydefect, finite-size charge corrections, 164 runs: 2 to 4 s each on 4 vCPUs, summing to 6.4 min.", "Its runs, timed or not, include those on the perfect crystal, and any on an element, but not those behind its hull of competing phases."]}}